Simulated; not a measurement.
{"formula": "Sr2AgCuF8", "space_group": "P-1", "property": "relaxed structure and formation energy", "method": {"name": "r²SCAN", "program": "dft", "known_error": "On oxides and halides in our tests, it missed measured formation enthalpies by 0.07 eV per atom and volumes by 1% on average. Its competing phases and elements may have used any of our builds. Put on one zero, their energies agreed within 0.13 meV per atom in nine of ten, but about one magnetic run in fifty ended in another state."}, "notes": ["A learned potential took the relaxation's first steps, and DFT finished it. No distortion of lower symmetry was looked for, except any that an order of spins or orbitals brings, so the crystal may be unstable against one.", "The hull is built from a list of measured and predicted phases of these elements, in the same method. Most of those were relaxed by a learned potential and then loosely by DFT, which in a few left the potential's cell as it was.", "In our tests the cohesive energies of 22 transition metals missed by 0.4 eV per atom on average, and a compound carries its elements' errors in proportion.", "A label such as F1 counts that element's sites, in the structure's order.", "The formation energy is relative to fcc Ag, fcc Sr (ferromagnetic in r²SCAN, unlike the real metal; the moments lower that metal by about 8 meV per Sr atom), fcc Cu and F₂ molecules.", "Our list of phases has no other structure of this formula, so none was compared.", "r²SCAN can choose the wrong magnetic order, or give one to a crystal that really has none."], "caution": "Some of these results are doubtful; see the notes after them.", "values": {"formation_energy_eV_per_atom": -2.895, "energy_above_hull_meV_per_atom": 32, "cohesive_energy_eV_per_atom": 4.34, "band_gap_eV": 1.31, "gap_is_direct": false, "least_direct_gap_eV": 1.52, "density_g_per_cm3": 4.57, "volume_Å3_per_atom": 15.1, "magnetic_order": "ferrimagnetic", "kind_of_order_is_decided_in_this_method": false, "net_moment_μB_per_formula_unit": 0.0, "dimensions_of_bonding": 3, "is_polar": false, "nearest_neighbours_Å": {"Cu–F": 1.89, "Ag–F": 2.09, "Sr–F": 2.45}, "neighbours": {"Ag": "8 F (4 at 2.09 to 2.10 and 4 at 2.88 to 2.95 Å) [AgF₄ square, angles 83 to 97°]", "Sr": "8 F at 2.45 to 2.57 Å [SrF₈ cube]", "Cu": "4 F (2 at 1.89 and 2 at 1.90 Å) [CuF₄ square, angles 86 to 94°]", "F1": "1 Ag at 2.10 Å and 2 Sr at 2.45 and 2.49 Å", "F2 and F3": "1 Cu at 1.89 to 1.90 Å and 2 Sr at 2.49 to 2.57 Å", "F4": "2 Ag at 2.09 and 2.88 Å and 2 Sr at 2.46 and 2.55 Å"}, "shortest_distances_of_other_pairs_Å": {"Sr–Cu": 3.53, "Ag–Sr": 3.63}, "lowest_mixture_of_other_formulas": [{"formula": "SrAgF4", "space_group": "I4/mcm", "share_of_atoms": 0.5, "formation_energy_eV_per_atom": -2.799, "structure_is_by_analogy": true}, {"formula": "SrCuF4", "space_group": "I4/mcm", "share_of_atoms": 0.5, "formation_energy_eV_per_atom": -3.055, "structure_is_from": "the Materials Project"}], "energy_above_that_mixture_meV_per_atom": 32}, "structure": {"cell": {"a": 4.128, "b": 5.453, "c": 8.238, "alpha": 81.37, "beta": 88.15, "gamma": 81.19}, "sites": [["Ag", "1a", 0, 0, 0], ["Sr", "2i", 0.4961, 0.489, 0.2549], ["Cu", "1b", 0, 0, 0.5], ["F", "2i", 0.058, 0.2584, 0.7889], ["F", "2i", 0.0587, 0.2165, 0.3031], ["F", "2i", 0.3839, 0.7694, 0.469], ["F", "2i", 0.4347, 0.7571, 0.9736]], "relaxed_in": "r²SCAN", "before_relaxation": {"source": "a calculated one from the Alexandria database", "space_group": "P-1", "cell": {"a": 4.21, "b": 5.562, "c": 8.405, "alpha": 80.79, "beta": 87.72, "gamma": 80.64}, "sites": [["Ag", "1a", 0, 0, 0], ["Sr", "2i", 0.4963, 0.4887, 0.2547], ["Cu", "1b", 0, 0, 0.5], ["F", "2i", 0.0589, 0.2654, 0.7918], ["F", "2i", 0.0625, 0.2182, 0.3055], ["F", "2i", 0.3776, 0.7646, 0.4684], ["F", "2i", 0.4309, 0.7533, 0.9718]]}}, "notes_on_the_results": {"notes": ["The lowest orders that were compared lie within 1 meV per magnetic atom of each other, so in this method the crystal would order only below about 10 K, if at all, unless other pairs of spins couple more strongly.", "Through its 8 F, Ag shares edges with 2 Ag and 8 Sr, and corners with 2 Cu. Through its 8 F, Sr shares edges with 4 Ag, 4 Sr and 1 Cu, and corners with 2 Cu. Through its 4 F, Cu shares edges with 2 Sr, and corners with 2 Ag and 4 Sr.", "The magnetic order is undecided, since the lowest states are too close to rank with confidence.", "The band gap runs from the top of the valence bands at the zone-boundary point k = (0.5, 0, 0) in the spin of the positive moments to the bottom of the conduction bands at a point near k = (0.24, 0.29, 0.51) in the other. The least direct gap within one spin lies at a point near k = (0.3, 0.38, 0). Here k is in the reciprocal axes of the conventional cell.", "Without a U, the gap in r²SCAN of a compound with moments on an open d shell can be several times too narrow."]}, "run_times": {"relaxation_and_ground_state": ["The learned potential PET-MAD, first guess at the structure, which DFT may not use (12 atoms): 12 s on 4 vCPUs (AMD EPYC).", "r²SCAN single point, 4 runs (12 atoms, 64 k-points): from 11 s (light settings) to 21 s (spin-polarised) on 4 vCPUs (AMD EPYC), summing to 64 s.", "r²SCAN single point, 14 runs (spin-polarised): from 7 s (24 atoms, 32 k-points, light settings) to 27 s (24 atoms, 112 k-points) on 16 vCPUs (AMD EPYC), summing to 3.2 min.", "r²SCAN relaxation (12 atoms, 112 k-points, spin-polarised, 5 steps): 16 s on 16 vCPUs (AMD EPYC).", "r²SCAN single point with band energies, 2 runs (12 atoms, 224 k-points, spin-polarised): 26 s (bands at 60 k-points) and 36 s (bands at 193 k-points) on 16 vCPUs (AMD EPYC).", "Together these used 77 vCPU-minutes."]}}